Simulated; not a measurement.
{"formula": "FrHgSn", "space_group": "Cm", "property": "relaxed structure and formation energy", "method": {"name": "r²SCAN", "program": "our DFT code", "known_error": "On alloys and other crystals with few anions or none in our tests, it missed measured formation enthalpies by 0.05 eV per atom and volumes by 1.5% on average."}, "notes": ["A learned potential took the relaxation's first steps, and DFT finished it. No distortion of lower symmetry was looked for, except any that an order of spins or orbitals brings, so the crystal may be unstable against one.", "The values with spin–orbit coupling rest on a further run, with no atom moved. All the others leave it out. In our tests on six compounds, our DFT code and VASP differed by 0.01 eV per atom on average in the coupling's effect on the formation energy.", "The hull is built from a list of measured and predicted phases of these elements, in the same method. Most of those were relaxed by a learned potential and then loosely by DFT, which in a few left the potential's cell as it was.", "The states at the Fermi level are averaged over about 0.1 eV.", "A label such as Fr1 counts that element's sites, in the structure's order.", "Our list of phases has no other structure of this formula, so none was compared.", "Nearly all the compounds of Fr from which the hull is built are copies of like elements' compounds, so a missing competing phase is likelier than usual.", "r²SCAN puts grey tin, the reference for Sn, about 0.1 eV per atom too far below white tin, the metal (against the real difference in Mehl et al., arXiv:2010.07168). So a metal's formation energy can be about 0.1 eV too high for each Sn atom, as our fit to measured intermetallics also finds, with a wide scatter. That changes its energy above the hull only where elemental Sn is a competing phase.", "Francium has no stable isotope, so this crystal is radioactive."], "values": {"formation_energy_eV_per_atom": -0.253, "energy_above_hull_meV_per_atom": 34, "band_gap_eV": 0.0, "states_at_fermi_level_per_eV_per_atom": 0.32, "unenhanced_sommerfeld_coefficient_mJ_per_K2_per_mol_of_atoms": 0.74, "density_g_per_cm3": 7.43, "volume_Å3_per_atom": 40.4, "magnetic_order": "none", "formation_energy_with_spin_orbit_eV_per_atom": -0.265, "band_gap_with_spin_orbit_eV": 0.0, "states_at_fermi_level_with_spin_orbit_per_eV_per_atom": 0.31, "dimensions_of_bonding": 3, "is_polar": true, "nearest_neighbours_Å": {"Sn–Sn": 2.92, "Hg–Sn": 2.96, "Fr–Hg": 3.86, "Fr–Sn": 3.89}, "neighbours": {"Fr1": "5 Hg (2 at 3.86, 2 at 4.06 and 1 at 4.57 Å), 5 Sn (2 at 4.02, 1 at 4.16 and 2 at 4.19 Å) and 5 Fr (1 at 4.19, 2 at 4.53 and 2 at 4.68 Å) [1 more Sn at 4.99 Å]", "Fr2": "6 Sn at 3.89 to 4.58 Å, 5 Hg (2 at 3.98 and 3 at 4.08 Å) and 5 Fr (1 at 4.19, 2 at 4.53 and 2 at 4.68 Å)", "Hg1": "1 Sn at 2.96 Å, 2 Hg at 3.07 Å and 5 Fr (2 at 3.98, 2 at 4.06 and 1 at 4.08 Å) [2 more Sn at 3.83 Å]", "Hg2": "2 Sn at 2.99 and 3.09 Å, 2 Hg at 3.07 Å and 5 Fr (2 at 3.86, 2 at 4.08 and 1 at 4.57 Å)", "Sn1": "2 Sn at 2.92 Å, 2 Hg at 2.96 and 3.09 Å and 5 Fr (2 at 3.89, 2 at 4.19 and 1 at 4.53 Å) [1 more Fr at 4.99 Å]", "Sn2": "2 Sn at 2.92 Å, 1 Hg at 2.99 Å and 5 Fr (2 at 4.02, 1 at 4.16 and 2 at 4.21 Å) [2 more Hg at 3.83 Å]"}, "lowest_mixture_of_other_formulas": [{"formula": "FrSn", "space_group": "P-43n", "share_of_atoms": 0.457, "formation_energy_eV_per_atom": -0.36, "structure_is_by_analogy": true}, {"formula": "Fr5Hg19", "space_group": "I4/m", "share_of_atoms": 0.408, "formation_energy_eV_per_atom": -0.23, "structure_is_by_analogy": true}, {"formula": "Fr4Hg2Sn21", "space_group": "Ama2", "share_of_atoms": 0.135, "formation_energy_eV_per_atom": -0.218, "structure_is_by_analogy": true}], "energy_above_that_mixture_meV_per_atom": 34}, "structure": {"cell": {"a": 13.811, "b": 4.676, "c": 9.288, "beta": 126.08}, "sites": [["Fr", "2a", 0, 0, 0], ["Fr", "2a", 0.1536, 0, 0.7227], ["Hg", "2a", 0.3745, 0, 0.5661], ["Hg", "2a", 0.6959, 0, 0.404], ["Sn", "2a", 0.4433, 0, 0.3183], ["Sn", "2a", 0.7871, 0, 0.1809]], "relaxed_in": "r²SCAN", "before_relaxation": {"source": "a guess, made by putting other elements into another crystal's structure, with its cell estimated from like compounds, by learned potentials and a fit to DFT's volumes", "space_group": "Cm", "cell": {"a": 13.791, "b": 4.737, "c": 9.212, "beta": 126.83}, "sites": [["Fr", "2a", 0, 0, 0], ["Fr", "2a", 0.1457, 0, 0.7112], ["Hg", "2a", 0.3745, 0, 0.5734], ["Hg", "2a", 0.7008, 0, 0.4123], ["Sn", "2a", 0.4382, 0, 0.3048], ["Sn", "2a", 0.7827, 0, 0.1661]]}}, "notes_on_the_results": {"notes": ["The formation energy is relative to bcc Fr (a calculated form, as the solid has never been made), solid Hg and grey Sn.", "The relaxed crystal is itself among the listed phases, one built by analogy with a form of CsHgSn.", "No lower state came from starting with parallel spins."]}, "run_times": {"relaxation_and_ground_state": ["The learned potential PET-MAD, first guess at the structure, which DFT may not use (6 atoms): 15 s on 4 vCPUs (Intel Xeon).", "Our DFT code, r²SCAN single point, 4 runs (6 atoms): from 45 s (160 k-points, light settings) to 3.9 min (160 k-points, spin-polarised, light settings) on 4 vCPUs (Intel Xeon), summing to 7.5 min.", "Our DFT code, r²SCAN relaxation, 2 runs (6 atoms): 2.8 min (432 k-points, 6 steps) and 3.6 min (160 k-points, 12 steps) on 16 vCPUs (Intel Xeon).", "Our DFT code, r²SCAN single point with band energies (6 atoms, 200 k-points, bands at 270 k-points): 69 s on 16 vCPUs (Intel Xeon).", "Our DFT code, r²SCAN single point with density of states (6 atoms, 108 k-points, 864-point k-mesh for the density of states): 37 s on 16 vCPUs (Intel Xeon).", "Our DFT code, r²SCAN+SOC single point with density of states (6 atoms, 108 k-points, 864-point k-mesh for the density of states): 2.3 min on 16 vCPUs (AMD EPYC).", "Together these used 3.3 vCPU-hours."]}}